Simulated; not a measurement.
{"formula": "LiTl2MnCl6", "space_group": "P-3m1", "property": "magnetocrystalline anisotropy and orbital moments", "method": {"name": "r²SCAN with spin–orbit coupling, by second variation with a local stand-in for r²SCAN's exchange–correlation kernel in the spins' response", "program": "dft", "known_error": "On 20 ferromagnetic metals in our tests, given their measured structures and orders, it had the measured easy direction for 15 and the anisotropy constant within a factor of two for 10, but another order can reverse its sign."}, "notes": ["These values belong to the calculated collinear order, which may well not be the real one, and another order would have others.", "The finest k-mesh has 1,944 points, with 135 empty bands and a smearing of 0.1 eV.", "The remaining notes are on the crystal's structure and ground state.", "r²SCAN+U+rVV10 can choose the wrong magnetic order, or give one to a crystal that really has none."], "caution": "The crystal's structure or ground state is in some doubt; see the notes after the results.", "structure": {"cell": {"a": 6.796, "c": 5.948}, "sites": [["Li", "1a", 0, 0, 0], ["Tl", "2d", "1/3", "2/3", 0.2736], ["Mn", "1b", 0, 0, 0.5], ["Cl", "6i", 0.165, 0.835, 0.7363]], "relaxed_in": "r²SCAN+U+rVV10 (U = 1.7 eV on Mn)", "starting_structure": "a calculated one from the Alexandria database"}, "values": {"anisotropy_constant_MJ_per_m3": null}, "ground_state": {"method": "r²SCAN+U+rVV10", "program": "dft", "energy_above_hull_meV_per_atom": 51, "magnetic_order": "ferromagnetic", "kind_of_order_is_decided_in_this_method": false}, "notes_on_the_results": {"notes": ["None of the figures below is given as a value, since it is an oxide or a halide that comes out as a metal, which is often false and then spoils the anisotropy.", "Spin–orbit coupling is added to the collinear state by second variation. In r²SCAN the spin moments within atomic spheres are Mn 3.76 μB. This calculation leaves out the U, so its moments and gap differ from the ground state's. The net spin moment gives μ₀M = 0.20 T.", "The spins come out lying in the plane at right angles to c. Along c they cost 0.044 meV per magnetic atom more, so K = −0.0296 MJ/m³, to within about 0.0015 from the k-points and their smearing.", "Orbital moments within atomic spheres, in second variation, with the spins along c and then along a, and positive where parallel to the atom's spin: Mn −0.001 and −0.002 μB.", "The remaining notes are on the crystal's structure and ground state.", "The magnetic order is undecided, since the lowest states are too close to rank with confidence.", "The Mn ions lie on a symmetry axis and, by a rough count from the net moment, may have their d level partly filled. Uniform strains that split it led to no clearly lower state, but no run started from a Jahn–Teller distortion that alternates from ion to ion. So r²SCAN+U+rVV10 could have missed a gap that needs such a distortion, or an order of the orbitals or charges.", "The crystal comes out as a metal with its U, which suits insulators: a U favours moments, and an order of charges or orbitals that would open a gap can be missed."]}, "run_times": {"this_property": ["r²SCAN single point with force-theorem magnetic anisotropy, 2 runs (10 atoms, 243 k-points, spin-polarised): 22 s and 2.2 min (1,944-point k-mesh for the non-self-consistent bands) on 16 vCPUs (Intel Xeon).", "pymatgen, Ewald sums of magnetic dipoles: 1 s on 4 vCPUs (AMD EPYC).", "Together these used 41 vCPU-minutes."]}}